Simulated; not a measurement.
{"formula": "(H3O)(HF)F", "space_group": "P2_1/c", "property": "orbital make-up of the electronic states", "method": {"name": "r²SCAN+rVV10, with Löwdin's projections of the states", "program": "our DFT code", "known_error": "In our tests on 61 crystals, our DFT code and VASP agreed within 0.05 eV on a centre and 1 point on a share nine times in ten, but another choice of orbitals often changes a share by 10 to 60% of itself, and typically moves a centre by 0.1 eV, or by 0.3 for an early metal's d and 0.7 for a metal's p."}, "notes": ["Our DFT code projects the states on free atoms' orbitals, made orthogonal by Löwdin's method, and our own script averages over energy, so counts and shares are approximate.", "A shell's centre is the mean energy of the middle 80% of its filled states, over all its element's atoms, and its marks are the means around their 10% and 90% points. Its count includes its share of the bonds, so a formally empty shell has one too.", "What a shell has below the lowest energy that is counted, as in the 2s bands of N, O and F, is left out, so its count can be short.", "Energies are from the valence-band top, and states are counted down to −12 eV. A shell may have gaps between its marks, so its centre is a mean and needn't be a level. Weight in a distant band can pull a mark far out, and the centre too.", "The shares of the highest filled and the lowest empty state are means over any states that are degenerate with them. Those within 0.3 eV can differ, since a flatter band nearby can outweigh that state.", "The rest of the states lies in shells that aren't named, such as most elements' outer s, or in no orbital, as between the atoms.", "The remaining notes are on the crystal's structure and ground state.", "In a crystal of molecules, the gap in r²SCAN+rVV10 was typically 35 to 45% narrower than by G₀W₀ in our tests."], "structure": {"cell": {"a": 3.266, "b": 5.936, "c": 11.031, "beta": 97.35}, "sites": [["O", "4e", 0.0365, 0.1497, 0.3773], ["H", "4e", 0.111, 0.7054, 0.6544], ["H", "4e", 0.1769, 0.0793, 0.3092], ["H", "4e", 0.2403, 0.1864, 0.45], ["H", "4e", 0.4567, 0.1297, 0.1192], ["F", "4e", 0.3377, -0.0119, 0.2015], ["F", "4e", 0.4371, 0.7329, 0.4425]], "relaxed_in": "r²SCAN+rVV10", "starting_structure": "a measured one, of the deuterated compound, from the Crystallography Open Database"}, "values": {"filled_shells": {"O 2p": {"electrons_per_atom": 4.9, "centre_eV": -3.68, "lower_mark_eV": -6.5, "upper_mark_eV": -0.3}, "H 1s": {"electrons_per_atom": 0.3, "centre_eV": -5.95, "lower_mark_eV": -6.6, "upper_mark_eV": -3.7}, "F 2p": {"electrons_per_atom": 5.6, "centre_eV": -1.28, "lower_mark_eV": -5.0, "upper_mark_eV": -0.3}}, "shares_within_0.3_eV_of_the_valence_band_top_percent": {"F 2p": 65, "O 2p": 34, "the rest": 1}, "shares_within_0.3_eV_of_the_conduction_band_bottom_percent": {"H 1s": 67, "F 2p": 2, "O 2p": 1, "the rest": 30}, "shares_of_the_highest_filled_state_percent": {"F 2p": 59, "O 2p": 40, "the rest": 1}, "shares_of_the_lowest_empty_state_percent": {"H 1s": 67, "O 2p": 1, "F 2p": 1, "the rest": 31}}, "ground_state": {"method": "r²SCAN+rVV10", "program": "our DFT code", "energy_above_hull_meV_per_atom": 0, "magnetic_order": "none"}, "notes_on_the_results": {"notes": ["The remaining notes are on the crystal's structure and ground state.", "Its volume ends 10% smaller than in the measured structure from which it began. The calculation leaves out thermal and zero-point expansion."]}, "run_times": {"this_property": ["Our DFT code, r²SCAN+rVV10 single point with density of states (28 atoms, 120 k-points, 850-point k-mesh for the density of states): 19 s on 16 vCPUs (Intel Xeon)."]}}